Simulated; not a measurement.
{"formula": "Sc3SnN2", "space_group": "P6_3/mmc", "property": "relaxed structure and formation energy", "method": {"name": "r²SCAN", "program": "dft", "known_error": "On compounds other than oxides and halides in our tests, it missed measured formation enthalpies by 0.06 eV per atom and volumes by 1.6% on average. Its competing phases and elements may have used any of our builds. Put on one zero, their energies agreed within 0.13 meV per atom in nine of ten, but about one magnetic run in fifty ended in another state."}, "notes": ["A learned potential took the relaxation's first steps, and DFT finished it. No distortion of lower symmetry was looked for, except any that an order of spins or orbitals brings, so the crystal may be unstable against one.", "The values with spin–orbit coupling rest on a further run, with no atom moved. All the others leave it out.", "The hull is built from a list of measured and predicted phases of these elements, in the same method. Most of those were relaxed by a learned potential and then loosely by DFT, which in a few left the potential's cell as it was.", "In our tests the cohesive energies of 22 transition metals missed by 0.4 eV per atom on average, and a compound carries its elements' errors in proportion.", "The states at the Fermi level are averaged over about 0.1 eV.", "A label such as Sc1 counts that element's sites, in the structure's order.", "The formation energy is relative to hcp Sc (ferromagnetic in r²SCAN, unlike the real metal; the moments lower that metal by about 40 meV per Sc atom), grey Sn and N₂ molecules.", "Our list of phases has no other structure of this formula, so none was compared."], "values": {"formation_energy_eV_per_atom": -1.679, "energy_above_hull_meV_per_atom": 6, "cohesive_energy_eV_per_atom": 5.83, "band_gap_eV": 0.0, "states_at_fermi_level_per_eV_per_atom": 0.21, "unenhanced_sommerfeld_coefficient_mJ_per_K2_per_mol_of_atoms": 0.5, "density_g_per_cm3": 5.2, "volume_Å3_per_atom": 15.0, "magnetic_order": "none", "formation_energy_with_spin_orbit_eV_per_atom": -1.679, "band_gap_with_spin_orbit_eV": 0.0, "states_at_fermi_level_with_spin_orbit_per_eV_per_atom": 0.21, "dimensions_of_bonding": 3, "is_polar": false, "nearest_neighbours_Å": {"Sc–N": 2.19, "Sc–Sn": 3.08}, "neighbours": {"Sc1": "6 N at 2.31 Å and 12 Sc (6 at 3.09 and 6 at 3.26 Å) [ScN₆ octahedron]", "Sc2": "3 N at 2.19 Å, 3 Sn at 3.08 Å and 9 Sc (3 at 3.09 and 6 at 3.26 Å)", "Sn": "6 Sc at 3.08 Å and 6 Sn at 3.26 Å [anticuboctahedron]", "N": "6 Sc (3 at 2.19 and 3 at 2.31 Å) [NSc₆ octahedron, angles 87 to 96°]"}, "lowest_mixture_of_other_formulas": [{"formula": "ScN", "space_group": "Fm-3m", "share_of_atoms": 0.667, "formation_energy_eV_per_atom": -2.18, "structure_is_from": "the Materials Project"}, {"formula": "ScSn", "space_group": "I4_1/amd", "share_of_atoms": 0.333, "formation_energy_eV_per_atom": -0.695, "structure_is_by_analogy": true}], "energy_above_that_mixture_meV_per_atom": 6}, "structure": {"cell": {"a": 3.258, "c": 19.581}, "sites": [["Sc", "2a", 0, 0, 0], ["Sc", "4f", "1/3", "2/3", 0.1253], ["Sn", "2b", 0, 0, 0.25], ["N", "4f", "1/3", "2/3", 0.5681]], "relaxed_in": "r²SCAN", "before_relaxation": {"source": "a calculated one from the Open Quantum Materials Database", "space_group": "P6_3/mmc", "cell": {"a": 3.256, "c": 19.618}, "sites": [["Sc", "2a", 0, 0, 0], ["Sc", "4f", "1/3", "2/3", 0.1257], ["Sn", "2b", 0, 0, 0.25], ["N", "4f", "1/3", "2/3", 0.5684]]}}, "notes_on_the_results": {"notes": ["Through its 6 N, Sc1 shares edges with 12 Sc, and corners with 6 Sc (Sc–N–Sc 175°). Through its 3 N, Sc2 shares edges with 3 Sc, and corners with 9 Sc (Sc–N–Sc 96 to 175°). That count leaves out Sn.", "The relaxed crystal is itself among the listed phases, one from OQMD.", "No lower state came from starting with parallel spins."]}, "run_times": {"relaxation_and_ground_state": ["The learned potential PET-MAD, first guess at the structure, which DFT may not use (12 atoms): 10 s on 4 vCPUs (Intel Xeon).", "r²SCAN single point, 5 runs (12 atoms): from 5 s (242 k-points, light settings) to 14 s (98 k-points, spin-polarised) on 4 vCPUs, summing to 45 s.", "r²SCAN relaxation (12 atoms, 288 k-points, 5 steps): 9 s on 4 vCPUs (AMD EPYC 9R45).", "r²SCAN single point with band energies (12 atoms, 288 k-points, bands at 138 k-points): 12 s on 16 vCPUs (AMD EPYC).", "r²SCAN single point with density of states (12 atoms, 162 k-points, 1,296-point k-mesh for the density of states): 9 s on 4 vCPUs (Intel Xeon 6975P-C).", "r²SCAN+SOC single point with density of states (12 atoms, 162 k-points, 1,296-point k-mesh for the density of states): 51 s on 4 vCPUs (Intel Xeon 6975P-C).", "Together these used 11 vCPU-minutes."]}}